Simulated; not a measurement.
{"formula": "Pb", "space_group": "Im-3m", "property": "Bader charges", "method": {"name": "r²SCAN, with Bader's analysis of the density", "program": "our DFT code", "known_error": "In our tests on over 100 crystals, our DFT code's and VASP's mean charges of an element differed by 0.01 e in the median, and by about 0.3 e at most, in perchlorates, where our DFT code's match a calculation with all the electrons."}, "notes": ["A Bader charge is not an oxidation state: in a salt it's usually smaller, and in an alloy it also counts how the atoms share the space.", "Our own script averages the atoms' charges, and gives any maximum of the density on a bond between two like atoms of a non-metal or metalloid to those atoms.", "Electrons between the atoms, as in an electride, count as an atom's unless the density has a maximum there.", "The values leave out spin–orbit coupling."], "structure": {"cell": {"a": 3.957}, "sites": [["Pb", "2a", 0, 0, 0]], "relaxed_in": "r²SCAN", "starting_structure": "a calculated one from the Materials Project"}, "values": {"mean_charges_e": {"Pb": 0.0}, "mean_basin_volumes_Å3": {"Pb": 31.0}}, "ground_state": {"method": "r²SCAN", "program": "our DFT code", "energy_above_hull_meV_per_atom": 42, "magnetic_order": "none"}, "notes_on_the_results": {"notes": ["The remaining notes are on the crystal's structure and ground state.", "The crystal lies 42 meV per atom above another structure of this formula, a measured one (COD 1531228) in space group Fm-3m."]}, "run_times": {"this_property": ["Our DFT code, r²SCAN single point with Bader charges (1 atom, 19×19×19 k-mesh): 3 s on 4 vCPUs (AMD EPYC)."]}}